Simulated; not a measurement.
{"formula": "YGaTeO6", "space_group": "P-31c", "property": "Bader charges", "method": {"name": "r²SCAN, with Bader's analysis of the density", "program": "our DFT code", "known_error": "In our tests on over 100 crystals, our DFT code's and VASP's mean charges of an element differed by 0.01 e in the median, and by about 0.3 e at most, in perchlorates, where our DFT code's match a calculation with all the electrons."}, "notes": ["A Bader charge is not an oxidation state: in a salt it's usually smaller, and in an alloy it also counts how the atoms share the space.", "Our own script averages the atoms' charges, and gives any maximum of the density on a bond between two like atoms of a non-metal or metalloid to those atoms.", "The values leave out spin–orbit coupling.", "The remaining notes are on the crystal's structure and ground state.", "The gap in r²SCAN is typically 20 to 30% too narrow, by our tests."], "structure": {"cell": {"a": 5.101, "c": 9.781}, "sites": [["Y", "2b", 0, 0, 0], ["Ga", "2c", "1/3", "2/3", 0.25], ["Te", "2d", "2/3", "1/3", 0.25], ["O", "12i", 0.0085, 0.3665, 0.6402]], "relaxed_in": "r²SCAN", "starting_structure": "a calculated one from the Alexandria database"}, "values": {"mean_charges_e": {"Y": 2.36, "Ga": 2.02, "Te": 3.46, "O": -1.31}, "mean_basin_volumes_Å3": {"Y": 12.9, "Ga": 6.9, "Te": 8.3, "O": 13.7}}, "ground_state": {"method": "r²SCAN", "program": "our DFT code", "energy_above_hull_meV_per_atom": 0, "magnetic_order": "none"}, "run_times": {"this_property": ["Our DFT code, r²SCAN single point with Bader charges (18 atoms, 256 k-points): 17 s on 4 vCPUs (AMD EPYC)."]}}